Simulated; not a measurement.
{"formula": "MgFe6Al6", "space_group": "Immm", "property": "relaxed structure and formation energy", "method": {"name": "r²SCAN", "program": "dft", "known_error": "On magnetic metals in our tests, it missed measured formation enthalpies by 0.08 eV per atom and volumes by 2% on average. Its competing phases and elements may have used any of our builds. Put on one zero, their energies agreed within 0.13 meV per atom in nine of ten, but about one magnetic run in fifty ended in another state."}, "notes": ["A learned potential took the relaxation's first steps, and DFT finished it. No distortion of lower symmetry was looked for, except any that an order of spins or orbitals brings, so the crystal may be unstable against one.", "The hull is built from a list of measured and predicted phases of these elements, in the same method. Most of those were relaxed by a learned potential and then loosely by DFT, which in a few left the potential's cell as it was.", "In our tests the cohesive energies of 22 transition metals missed by 0.4 eV per atom on average, and a compound carries its elements' errors in proportion.", "The states at the Fermi level are averaged over about 0.1 eV.", "A label such as Fe1 counts that element's sites, in the structure's order.", "The formation energy is relative to hcp Mg, ferromagnetic bcc Fe and fcc Al.", "Our list of phases has no other structure of this formula, so none was compared.", "r²SCAN puts the magnetic metals Cr, Fe and Co too low in energy beside many of their compounds, so one that has been made can seem unstable, most of all where that element is among its competing phases. In our tests, the formation energies of CoSb, Co₂P, Zr₂Co, HfCo₂, FeGe, FeSi and Cr₃Si lay about 0.1 to 0.2 eV per atom above measured ones, but those of Pt's alloys with Cr or Fe (CrPt₃, FePt, FePt₃ and Fe₃Pt) lay about as far below.", "r²SCAN can give a metal moments that are too large, or that the real one lacks, and can choose the wrong order."], "structure": {"cell": {"a": 4.953, "b": 8.467, "c": 8.572}, "sites": [["Mg", "2a", 0, 0, 0], ["Fe", "4h", 0, 0.2586, 0.5], ["Fe", "8k", 0.25, 0.25, 0.25], ["Al", "4g", 0, 0.3287, 0], ["Al", "4i", 0, 0, 0.343], ["Al", "4j", 0.5, 0, 0.1844]], "relaxed_in": "r²SCAN", "before_relaxation": {"source": "a calculated one from the Alexandria database", "space_group": "Immm", "cell": {"a": 4.956, "b": 8.396, "c": 8.586}, "sites": [["Mg", "2a", 0, 0, 0], ["Fe", "4h", 0, 0.2567, 0.5], ["Fe", "8k", 0.25, 0.25, 0.25], ["Al", "4g", 0, 0.3252, 0], ["Al", "4i", 0, 0, 0.3422], ["Al", "4j", 0.5, 0, 0.1809]]}}, "values": {"formation_energy_eV_per_atom": -0.21, "energy_above_hull_meV_per_atom": 15, "cohesive_energy_eV_per_atom": 4.15, "band_gap_eV": 0.0, "states_at_fermi_level_per_eV_per_atom": 0.31, "unenhanced_sommerfeld_coefficient_mJ_per_K2_per_mol_of_atoms": 0.74, "density_g_per_cm3": 4.82, "volume_Å3_per_atom": 13.83, "magnetic_order": "antiferromagnetic", "kind_of_order_is_decided_in_this_method": true, "net_moment_μB_per_formula_unit": 0.0, "dimensions_of_bonding": 3, "is_polar": false, "nearest_neighbours_Å": {"Fe–Fe": 2.48, "Fe–Al": 2.52, "Mg–Al": 2.78}, "neighbours": {"Mg": "8 Al (2 at 2.78 and 6 at 2.94 Å) and 12 Fe (4 at 3.21 and 8 at 3.26 Å)", "Fe1": "4 Fe at 2.48 Å, 6 Al (2 at 2.57 and 4 at 2.58 Å) and 2 Mg at 3.21 Å [distorted icosahedron]", "Fe2": "4 Fe at 2.48 Å, 6 Al (2 at 2.52, 2 at 2.56 and 2 at 2.58 Å) and 2 Mg at 3.26 Å [distorted icosahedron]", "Al1": "6 Fe (4 at 2.56 and 2 at 2.58 Å), 1 Mg at 2.78 Å and 7 Al (1 at 2.90, 2 at 3.07 and 4 at 3.17 Å)", "Al2": "6 Fe (2 at 2.57 and 4 at 2.58 Å), 7 Al (1 at 2.69, 2 at 2.83 and 4 at 3.17 Å) and 1 Mg at 2.94 Å", "Al3": "6 Fe (4 at 2.52 and 2 at 2.58 Å), 5 Al (2 at 2.83, 2 at 3.07 and 1 at 3.16 Å) and 2 Mg at 2.94 Å"}, "lowest_mixture_of_other_formulas": [{"formula": "Fe3Al4", "space_group": "C2/m", "share_of_atoms": 0.646, "formation_energy_eV_per_atom": -0.251, "structure_is_by_analogy": true}, {"formula": "Fe2Al", "space_group": "P-3m1", "share_of_atoms": 0.277, "formation_energy_eV_per_atom": -0.227, "structure_is_from": "Alexandria"}, {"formula": "Mg", "share_of_atoms": 0.077}], "energy_above_that_mixture_meV_per_atom": 15}, "run_times": {"relaxation_and_ground_state": ["The learned potential PET-OMat, first guess at the structure, which DFT may not use (13 atoms): 8 s on 4 vCPUs (Intel Xeon).", "r²SCAN single point, 2 runs (13 atoms): 12 s (48 k-points, spin-polarised) and 15 s (256 k-points, light settings) on 4 vCPUs (AMD EPYC).", "r²SCAN single point, 24 runs (spin-polarised): from 4 s to 34 s (both of those: 13 atoms, 256 k-points, light settings) on 16 vCPUs (AMD EPYC), summing to 6.4 min.", "r²SCAN relaxation, 4 runs (spin-polarised): from 17 s (13 atoms, 256 k-points, 6 steps) to 26 s (26 atoms, 108 k-points, 6 steps) on 16 vCPUs (AMD EPYC), summing to 87 s.", "r²SCAN single point (13 atoms, 256 k-points, spin-polarised, light settings): 4.9 min on 16 vCPUs (AMD EPYC).", "r²SCAN single point with band energies (26 atoms, 250 k-points, bands at 116 k-points, spin-polarised): 66 s on 16 vCPUs (AMD EPYC).", "Together these used 3.7 vCPU-hours."]}}